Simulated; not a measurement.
{"series": "Loss of X from BX as a radical, in the gas", "what_changes": "the ligand X", "about": "These values are gathered from the members' own records, and the series may have further members that aren't given here. A pair of members is compared in the methods that have both. The methods disagree on it if two put it in opposite orders, each by more than any stated margin, and it's otherwise too close to tell if one is within that margin. Signs are counted likewise. A percentage is null where the mean size is within the margin. Agreement between methods doesn't show that they're right.", "quantities": [{"quantity": "the reaction's enthalpy at 298 K, in kJ/mol", "methods_and_checks": ["Single points, in Gaussian bases, on PBE0-D3(BJ) structures, with shared vibrational and spin–orbit terms. CCSD(T) is in a triple-zeta basis, with MP2's correction to quadruple zeta. A member may never have been made. The check that follows covers only the members that are marked as within it. On 36 measured main-group bond enthalpies (nearly all to H, halogens or alkyls, and none of them to Ga or In), ωB97M-V is off by a mean of 10 kJ/mol (3.1%), and passes the marks that were set beforehand."], "members": [{"member": "BH (X = H)", "note": "The DFT code warned of BH in r²SCAN-D4 (unstable start), so that method's value is less sure.", "ωB97M-V": 347.3, "PBE0-D3(BJ)": 330.2, "r²SCAN-D4": 332.6, "ωB97M(2)": 343.2, "CCSD(T)": 343.2}, {"member": "BMe (X = Me)", "ωB97M-V": 398.4, "PBE0-D3(BJ)": 385.6, "r²SCAN-D4": 368.3, "ωB97M(2)": 391.9, "CCSD(T)": 376.1}, {"member": "BEt (X = Et)", "ωB97M-V": 376.2, "PBE0-D3(BJ)": 362.1, "r²SCAN-D4": 344.6, "ωB97M(2)": 372.0, "CCSD(T)": 357.8}, {"member": "BF (X = F)", "ωB97M-V": 764.3, "PBE0-D3(BJ)": 744.1, "r²SCAN-D4": 748.9, "ωB97M(2)": 758.2, "CCSD(T)": 746.6}, {"member": "BCl (X = Cl)", "ωB97M-V": 520.0, "PBE0-D3(BJ)": 510.9, "r²SCAN-D4": 511.6, "ωB97M(2)": 512.6, "CCSD(T)": 500.6}, {"member": "BBr (X = Br)", "ωB97M-V": 424.0, "PBE0-D3(BJ)": 427.7, "r²SCAN-D4": 430.1, "ωB97M(2)": 426.7, "CCSD(T)": 420.6}, {"member": "BI (X = I)", "ωB97M-V": 322.2, "PBE0-D3(BJ)": 334.2, "r²SCAN-D4": 333.8, "ωB97M(2)": 329.2, "CCSD(T)": 327.2}, {"member": "B(NMe2) (X = NMe2, dimethylamido)", "ωB97M-V": 512.9, "PBE0-D3(BJ)": 498.8, "r²SCAN-D4": 485.7, "ωB97M(2)": 512.5, "CCSD(T)": 496.3}, {"member": "B(OH) (X = OH, hydroxo)", "ωB97M-V": 666.2, "PBE0-D3(BJ)": 649.1, "r²SCAN-D4": 646.0, "ωB97M(2)": 661.5, "CCSD(T)": 644.1}], "agreement": {"margin": 4.0, "all methods": {"on_each_member's_sign": {"agree": 9, "disagree": 0}, "on_each_pair's_order": {"agree": 34, "disagree": 0, "too_close_to_tell": 2}}, "PBE0-D3(BJ) against ωB97M-V": {"on_each_member's_sign": {"agree": 9, "disagree": 0}, "on_each_pair's_order": {"agree": 35, "disagree": 0, "too_close_to_tell": 1}, "mean_difference": -9.87, "mean_absolute_difference_as_percent_of_the_mean_size": 2.8, "mean_absolute_difference_in_changes_between_members_as_percent_of_their_mean_size": 6.7}, "r²SCAN-D4 against ωB97M-V": {"on_each_member's_sign": {"agree": 9, "disagree": 0}, "on_each_pair's_order": {"agree": 35, "disagree": 0, "too_close_to_tell": 1}, "mean_difference": -14.4, "mean_absolute_difference_as_percent_of_the_mean_size": 3.8, "mean_absolute_difference_in_changes_between_members_as_percent_of_their_mean_size": 10.4}, "ωB97M(2) against ωB97M-V": {"on_each_member's_sign": {"agree": 9, "disagree": 0}, "on_each_pair's_order": {"agree": 35, "disagree": 0, "too_close_to_tell": 1}, "mean_difference": -2.63, "mean_absolute_difference_as_percent_of_the_mean_size": 1.0, "mean_absolute_difference_in_changes_between_members_as_percent_of_their_mean_size": 3.1}, "CCSD(T) against ωB97M-V": {"on_each_member's_sign": {"agree": 9, "disagree": 0}, "on_each_pair's_order": {"agree": 36, "disagree": 0}, "mean_difference": -13.2, "mean_absolute_difference_as_percent_of_the_mean_size": 3.0, "mean_absolute_difference_in_changes_between_members_as_percent_of_their_mean_size": 6.3}}}, {"quantity": "the length of the bond that breaks, in Å", "methods_and_checks": ["Relaxed in PBE0-D3(BJ), in the DFT code. On 33 measured gas-phase bond lengths, PBE0-D3(BJ) is off by a mean of 0.009 Å (0.5%), and passes the marks that were set beforehand."], "members": [{"member": "BH (X = H)", "PBE0-D3(BJ)": 1.234}, {"member": "BMe (X = Me)", "PBE0-D3(BJ)": 1.53}, {"member": "BEt (X = Et)", "PBE0-D3(BJ)": 1.533}, {"member": "BF (X = F)", "PBE0-D3(BJ)": 1.263}, {"member": "BCl (X = Cl)", "PBE0-D3(BJ)": 1.717}, {"member": "BBr (X = Br)", "PBE0-D3(BJ)": 1.889}, {"member": "BI (X = I)", "PBE0-D3(BJ)": 2.133}, {"member": "B(NMe2) (X = NMe2, dimethylamido)", "PBE0-D3(BJ)": 1.371}, {"member": "B(OH) (X = OH, hydroxo)", "PBE0-D3(BJ)": 1.296}]}]}